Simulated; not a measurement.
{"formula": "Li2In2GeSe6", "space_group": "Cc", "property": "relaxed structure and ground state", "method": {"name": "r²SCAN", "program": "ABINIT 10.8.3", "in_general": "The crystal is relaxed with density functional theory in ABINIT, a plane-wave PAW code, using r²SCAN, a meta-GGA functional, with spin. DFT starts from a learned potential's guess (PET-MAD or PET-OMat) where that lies near the starting structure, and from the starting structure too where the guess goes far. A few collinear magnetic orders are tried wherever a moment survives, and the relaxation keeps the starting symmetry unless such an order lowers it. All this is at 0 K, for perfectly ordered crystals, without zero-point energy, spin–orbit coupling, a Hubbard U or long-range dispersion forces. ABINIT's PAW files are the JTH set, which was made with PBE."}, "structure": {"cell": {"a": 12.859, "b": 7.535, "c": 12.788, "beta": 109.78}, "sites": [["Li", "4a", 0, 0.101, 0], ["Li", "4a", 0.2081, 0.2923, 0.6651], ["In", "4a", 0.0197, 0.4092, 0.3116], ["In", "4a", 0.3449, 0.0697, 0.0083], ["Ge", "4a", 0.2727, 0.2324, 0.2508], ["Se", "4a", 0.0152, 0.2561, 0.4932], ["Se", "4a", 0.197, 0.2582, 0.0577], ["Se", "4a", 0.2026, 0.9775, 0.3062], ["Se", "4a", 0.2245, 0.4851, 0.3315], ["Se", "4a", 0.3956, 0.2262, 0.622], ["Se", "4a", 0.4653, 0.2479, 0.3044]], "relaxed_in": "r²SCAN", "starting_structure": "a measured one from the Crystallography Open Database", "before_relaxation": {"space_group": "Cc", "cell": {"a": 12.723, "b": 7.453, "c": 12.67, "beta": 109.83}, "sites": [["Li", "4a", 0, 0.099, 0], ["Li", "4a", 0.2073, 0.306, 0.6514], ["In", "4a", 0.0189, 0.4084, 0.3067], ["In", "4a", 0.3421, 0.0711, 0.0029], ["Ge", "4a", 0.2721, 0.2323, 0.2472], ["Se", "4a", 0.0131, 0.2558, 0.4877], ["Se", "4a", 0.1963, 0.264, 0.0536], ["Se", "4a", 0.1995, 0.9772, 0.3009], ["Se", "4a", 0.2247, 0.4853, 0.3295], ["Se", "4a", 0.3947, 0.2253, 0.6164], ["Se", "4a", 0.4654, 0.248, 0.299]]}}, "values": {"volume_Å3_per_atom": 26.5, "density_g_per_cm3": 4.5, "formation_energy_eV_per_atom": -0.837, "band_gap_eV": 1.63, "least_direct_gap_eV": 1.63, "magnetic_order": "none"}, "measured": ["Measured at an unlisted temperature: a = 12.723 Å, b = 7.453 Å, c = 12.670 Å and β = 109.83° (Yin et al., Inorganic Chemistry, 2012; COD 4329226). The relaxed volume is 3.2% larger. In the measured cell, the relaxed fractional coordinates put every atom within 0.16 Å of its measured place."], "notes_on_the_results": {"notes": ["Relaxed Li₂In₂GeSe₆: space group Cc, 22 atoms in the primitive cell, 26.50 Å³ per atom, 4.50 g/cm³", "Neighbours: Li1 and Li2 have 4 Se at 2.64 to 2.74 Å [LiSe₄, with angles of 85 to 124°]. In1 and In2 have 4 Se at 2.61 to 2.64 Å [InSe₄, with angles of 89 to 117°]. Ge has 4 Se (1 at 2.33, 2 at 2.34 and 1 at 2.35 Å) [GeSe₄ tetrahedron, angles 104 to 116°]. Se1 and Se5 have 2 In at 2.61 to 2.62 Å and 2 Li at 2.69 to 2.72 Å. Se2, Se3, Se4 and Se6 have 1 Ge at 2.33 to 2.35 Å, 1 In at 2.62 to 2.64 Å and 1 Li at 2.64 to 2.74 Å. The shortest In–Ge distance is 3.73 Å, Li–Ge 3.74 Å and In–In 3.90 Å.", "DFT ends in this structure both from the starting structure and from a learned potential's guess.", "Formation energy: −0.837 eV per atom, from bcc Li (space group Im-3m), fcc In (space group Fm-3m), Ge (space group Fd-3m) and trigonal Se (space group P3_121).", "Magnetism: no moments survive from a start with parallel spins.", "Band gap (r²SCAN): 1.63 eV, direct, at Γ."]}, "run_times": {"this_calculation": ["The learned potential PET-MAD, first guess at the structure, which DFT may not use (22 atoms): 12 s on 4 vCPUs (AMD EPYC).", "ABINIT, r²SCAN single point, 3 runs (22 atoms): from 13 min (32 k-points) to 20 min (15 k-points, spin-polarised, light settings) on 16 vCPUs, summing to 53 min.", "The learned potential PET-OMat, finite-difference Hessian to precondition DFT's relaxation, 2 runs (22 atoms): 14 to 16 s each on 4 vCPUs (AMD EPYC).", "ABINIT, r²SCAN relaxation, 2 runs (22 atoms): 19 min (15 k-points, 3 steps) and 20 min (9 k-points, 4 steps) on 16 vCPUs (AMD EPYC).", "ABINIT, r²SCAN single point with band energies (22 atoms, 18 k-points, bands at 65 k-points): 15 min on 16 vCPUs (Intel Xeon).", "Together these used 28 vCPU-hours."]}}